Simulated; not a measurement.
{"formula": "Ba6Bi3As", "space_group": "P2_1/c", "property": "orbital make-up of the electronic states", "method": {"name": "r²SCAN+rVV10, with Löwdin's projections of the states", "program": "our DFT code", "known_error": "In our tests on 61 crystals, our DFT code and VASP agreed within 0.05 eV on a centre and 1 point on a share nine times in ten, but another choice of orbitals often changes a share by 10 to 60% of itself, and typically moves a centre by 0.1 eV, or by 0.3 for an early metal's d and 0.7 for a metal's p."}, "notes": ["Our DFT code projects the states on free atoms' orbitals, made orthogonal by Löwdin's method, and our own script averages over energy, so counts and shares are approximate.", "A shell's centre is the mean energy of the middle 80% of its filled states, over all its element's atoms, and its marks are the means around their 10% and 90% points. Its count includes its share of the bonds, so a formally empty shell has one too.", "Energies are from the valence-band top, and states are counted down to −17 eV. A shell may have gaps between its marks, so its centre is a mean and needn't be a level. Weight in a distant band can pull a mark far out, and the centre too.", "The shares of the highest filled and the lowest empty state are means over any states that are degenerate with them. Those within 0.3 eV can differ, since a flatter band nearby can outweigh that state.", "The empty d shell of Ba is projected on for the shares, and not for the counts.", "The d shell of Ba is wide enough to take in part of the neighbours' states, so its weight in the filled states can be too high.", "These states are calculated without spin–orbit coupling, which would split Ba 5p and Bi 6p, and could mix or swap the make-up of the band edges.", "The remaining notes are on the crystal's structure and ground state.", "The ground state's two gaps alone don't show whether spin–orbit coupling has inverted the bands.", "Without spin–orbit coupling, the gap in r²SCAN+rVV10 of a compound of Pb, Bi or Po can be far wider than the real one, as it is in PbTe and Bi₂Te₃.", "With spin–orbit coupling a gap in r²SCAN+rVV10 is usually too narrow, unless the bands are inverted, so it needn't be nearer the real one than the gap without."], "caution": "Some of these results are doubtful; see the notes after them.", "values": {"filled_shells": {"Ba 5p": {"electrons_per_atom": 6.0, "centre_eV": -13.4, "lower_mark_eV": -13.6, "upper_mark_eV": -13.2}, "Bi 6s": {"electrons_per_atom": 1.8, "centre_eV": -9.19, "lower_mark_eV": -9.7, "upper_mark_eV": -9.1}, "Bi 6p": {"electrons_per_atom": 4.9, "centre_eV": -0.65, "lower_mark_eV": -1.5, "upper_mark_eV": -0.1}, "As 4s": {"electrons_per_atom": 1.8, "centre_eV": -8.79, "lower_mark_eV": -10.3, "upper_mark_eV": -8.7}, "As 4p": {"electrons_per_atom": 5.0, "centre_eV": -0.91, "lower_mark_eV": -1.7, "upper_mark_eV": -0.3}}, "shares_within_0.3_eV_of_the_valence_band_top_percent": {"Bi 6p": 62, "Ba 5d": 25, "As 4p": 9, "the rest": 4}, "shares_within_0.3_eV_of_the_conduction_band_bottom_percent": {"Ba 5d": 33, "Bi 6p": 10, "Bi 6s": 9, "As 4s": 2, "As 4p": 1, "the rest": 46}, "shares_of_the_highest_filled_state_percent": {"Bi 6p": 64, "Ba 5d": 26, "As 4p": 6, "the rest": 5}, "shares_of_the_lowest_empty_state_percent": {"Ba 5d": 23, "Bi 6s": 12, "Bi 6p": 5, "As 4s": 3, "the rest": 58}}, "structure": {"cell": {"a": 8.513, "b": 9.192, "c": 14.72, "beta": 125.18}, "sites": [["Ba", "4e", 0.1255, 0.1798, 0.4328], ["Ba", "4e", 0.2545, 0.6956, 0.4286], ["Ba", "4e", 0.4047, 0.0732, 0.2588], ["Bi", "2a", 0, 0, 0], ["Bi", "4e", 0.2207, 0.0816, 0.749], ["As", "2d", 0.5, 0, 0.5]], "relaxed_in": "r²SCAN+rVV10", "starting_structure": "a calculated one from the Alexandria database"}, "ground_state": {"method": "r²SCAN+rVV10", "program": "our DFT code", "energy_above_hull_meV_per_atom": 62, "magnetic_order": "none"}, "notes_on_the_results": {"notes": ["The highest energy at which Ba 5p holds most of the states is −13.12 eV, and the next band begins 3.60 eV above that.", "The rest of the states lies in shells that aren't named, such as most elements' outer s, or in no orbital, as between the atoms. At the conduction-band bottom it is so large that the named shells are a poor description. Most metals' empty p shells aren't projected on, so their neighbours' counts and shares take in part of that weight."]}, "run_times": {"this_property": ["Our DFT code, r²SCAN+rVV10 single point with density of states, 2 runs (20 atoms, 48 k-points, 210-point k-mesh for the density of states): 98 s to 1.9 min each on 16 vCPUs (AMD EPYC).", "Of these, the runs added for the analysis of the shells (methods run: r²SCAN+rVV10) used 26 vCPU-minutes.", "Of these, the runs added for the analysis of the band edges (methods run: r²SCAN+rVV10) used 30 vCPU-minutes.", "A calculation may also rest on runs that weren't added for it."]}}